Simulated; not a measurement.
{"step": "SiHBr3* → SiBr3* + H*", "face": "Mo₃Si(110)", "about": "Part of a network of reactions for the thermal atomic layer deposition of Mo3Si on itself. The slab was cut from the crystal at rev-vdW-DF2's lattice (a = 4.891 Å), and is 6.7 Å thick, with its lowest 44% of atoms held and Si outermost. In rev-vdW-DF2 it had the lowest surface energy of 15 endings of 5 low-index faces that aren't polar, each in its smallest cell, at chemical potentials midway between those of the film's equilibria with its two neighbouring solids. In rev-vdW-DF2's tests of this slab with Cl, CO and an adatom, a finer k-mesh than the energies' moved an energy of adsorption by up to 0.008 eV (0.5%), a wider cell (where the site was the same) by 0.005 eV (0.3%), and more held layers by 0.05 eV (3.1%), where the percentages are of those energies' mean size.", "method": "Plane-wave PAW DFT in our DFT code. rev-vdW-DF2 made the structures and vibrations, from starts that learned potentials proposed, and r²SCAN+rVV10, optB88-vdW and RPBE are single points on those structures. optB88-vdW is close kin to rev-vdW-DF2, so their agreement shows little, and RPBE has no dispersion, so it binds large fragments too weakly. A star marks what is adsorbed. Each fragment is alone in its cell on a clean face, where a film that grows is crowded and rough. Energies are electronic, with no zero-point energy unless they say so. The slab is Mo48Si24, with its lowest 32 atoms held, in a cell of 1.35 nm² by 25 Å, with a dipole correction. Its k-mesh is 2×2 shifted for structures and 3×3 shifted for energies, which are extrapolated from a Gaussian smearing of 0.2 eV. Each energy had a search for lower electronic states. rev-vdW-DF2's also tested for a magnet, and the other methods have spin only where it found one. Wavenumbers are with the slab held still, so by the reduced mass the stretch of a bond to one of its atoms is too low, by up to about half where that atom is much the lighter. Reactants and products are each at their lowest found, and apart, from runs that aren't among those timed here. For a metal complex that any cycle doses, a whole silane, H2, O2, O3 and N2O, that is only among the forms in which it lands from the gas. Free molecules and solids were relaxed in rev-vdW-DF2 too, in cells and meshes of their own, and each method has one cutoff for them and the slab. Atoms count as bonded within 1.22 times the sum of their covalent radii plus 0.1 Å, and hollows of different stacking aren't told apart.", "search": "The learned potential PET-MAD began 18 scans and 40 guesses with the bonds half made, and refined the lowest, which it also tried at 24 other places. Another learned potential climbed from 32 copies of the lowest tops. DFT tried 3 of the lowest paths, and a lower one may exist. Moves between sites and conformers are taken to be faster than the step. One calculator jumped between all these structures, which is the likely cause of any warning on its trajectory's energy.", "known_errors": ["Against 15 barriers of small molecules on Ru, Rh, Ir and NiAl, derived from measurements (three are those of functionals that match molecular beams, one of them RPBE), the mean absolute error was 0.41 eV (46% of the mean size) in rev-vdW-DF2, 0.50 (55%) in r²SCAN+rVV10, 0.35 (39%) in optB88-vdW and 0.16 (18%) in RPBE. On average rev-vdW-DF2 put the 7 from the gas 0.56 eV (77%) too low, the 5 splittings on the surface 0.29 eV (31%) too low and the 3 recombinations 0.28 eV (22%) too high. In rev-vdW-DF2, 29 differences between them of over 0.2 eV (0.87 on average) were 58% off, and 86% had the right sign. So rev-vdW-DF2 missed our pass mark (0.2 eV and 25%, with differences under 50% off and 85% right in sign). RPBE met it. Trends between faces are barely tested. No measured case had a halogen, a precursor or a large ligand, or was on Mo or a silicide.", "A random 162 steps were searched again on PET-MAD alone, about three times as hard and from another seed. In rev-vdW-DF2 its top was over 0.1 eV lower (about 14% of a typical barrier) in 24, and that much higher in 11. Only 10 of the lower ones were converged saddles that lead to the products, and those were at most 0.5 eV lower.", "As a test of the program alone, VASP made r²SCAN+rVV10 single points on the same structures for 1099 steps of smaller fragments without spin. Its barriers differed from our DFT code's by a mean 0.004 eV (0.6% of their mean size), and by at most 0.03."], "outcome": "The top is a saddle that was converged on DFT's forces, with a negative curvature along its mode. DFT relaxations from its two sides gave the structures before and after it. Those could stop at 0.05 eV/Å, so either may be a shelf and no true minimum.", "reaction_energy_eV": {"rev-vdW-DF2": -1.19, "r²SCAN+rVV10": -1.09, "optB88-vdW": -1.09, "RPBE": -0.93, "range": "0.26 eV, 24% of their mean size (0.10 eV without RPBE)", "signs": "agree"}, "in_rev-vdW-DF2": {"apart": {"SiHBr3*": "Br to 1 Mo (×2)", "SiBr3*": "Si to 1 Mo and 1 Si; Br to 1 Mo (×2)", "H*": "H to 3 Mo"}, "along_the_path": {"before": {"eV_against_the_top_on_the_structures_mesh": -0.33, "parting_Si2–H3_Å": 1.48, "bonded": "Br to 1 Mo (×2)"}, "top": {"eV_against_the_top_on_the_structures_mesh": 0.0, "parting_Si2–H3_Å": 1.73, "bonded": "Br to 1 Mo (×2); H to 1 Si"}, "after": {"eV_against_the_top_on_the_structures_mesh": -0.09, "parting_Si2–H3_Å": 2.31, "bonded": "Br to 1 Mo (×2); H to 1 Si"}}, "at_the_top": {"bonds_to_the_slab_Å": {"Br1–Mo(s)": [2.78], "H3–Si(s)": [1.73], "Br5–Mo(s)": [2.78]}, "own_bonds_Å": {"Br1–Si2": 2.37, "Si2–H3": 1.73, "Si2–Br4": 2.28, "Si2–Br5": 2.36}, "bader_charge_e": -0.53, "bader_charges_e": {"Br1": -0.55, "Si2": 1.57, "H3": -0.41, "Br4": -0.58, "Br5": -0.56}, "work_function_eV": {"clean": 4.7, "with_it": 4.76}, "d_band_centre_of_the_bonded_atoms_when_clean_eV": -0.28, "largest_move_of_a_slab_atom_Å": 0.15, "wavenumbers_cm-1": "105i 31 37 50 63 73 97 114 125 184 315 398 644 749 976", "structure_Å": "Br1 0.00 0.00 2.30; Si2 0.90 2.04 3.09; H3 1.92 2.23 1.70; Br4 0.45 2.00 5.33; Br5 -0.66 3.61 2.28; Mo(s) 0.12 0.22 -0.47; Si(s) 1.74 2.43 -0.01; Mo(s) -0.70 3.31 -0.49"}}, "notes": ["SiHBr3* is taken as it lands from the gas, with no full bond from its Si to the slab. A form with one may be much lower, and may be the one in which it lands on another face.", "In RPBE the reactant lies above the free molecule at this structure, so that method's rates here mean little."], "doubts": ["Some of these results are doubtful; see the notes after them."], "notes_on_the_results": {"doubts": ["On PET-MAD the molecule broke as it landed in 15 of 112 tries, so it probably also has a faster way to split than this one."]}, "run_times": ["a search for a fragment's poses with the learned potential PET-MAD (77 atoms): 428 s on 16 vCPUs (AMD EPYC).", "a search for a step's saddles with the learned potential PET-MAD (77 atoms): 2,159 s on 16 vCPUs (AMD EPYC).", "rev-vdW-DF2 search for a saddle and its ends in our DFT code, with the learned potential PET-MAD choosing the steps, 3 runs (77 atoms): 425 to 4,844 s each on 16 vCPUs (AMD EPYC).", "rev-vdW-DF2 relaxation of a slab in our DFT code (72 atoms): 31 s on 16 vCPUs (AMD EPYC).", "rev-vdW-DF2 single point on a slab in our DFT code, with a search for lower electronic states, 3 runs (72 to 77 atoms): 15 to 273 s each on 16 vCPUs (AMD EPYC).", "r²SCAN+rVV10 single point on a slab in our DFT code, with a search for lower electronic states, 2 runs (72 to 77 atoms): 108 to 235 s each on 16 vCPUs (AMD EPYC).", "optB88-vdW single point on a slab in our DFT code, with a search for lower electronic states, 2 runs (72 to 77 atoms): 43 to 68 s each on 16 vCPUs (AMD EPYC).", "RPBE single point on a slab in our DFT code, with a search for lower electronic states, 2 runs (72 to 77 atoms): 35 to 63 s each on 16 vCPUs (AMD EPYC).", "searches for saddles and their ends with a learned potential, and not DFT (77 atoms): 20 s on one shared H100.", "rev-vdW-DF2 relaxation of a held top in our DFT code, with the learned potential PET-MAD choosing the steps (77 atoms): 149 s on 16 vCPUs (AMD EPYC).", "rev-vdW-DF2 force constants of an adsorbate by finite differences in our DFT code (77 atoms): 786 s on 16 vCPUs (AMD EPYC)."]}